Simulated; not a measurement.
{"property": "how strain changes a point defect's energies", "host": "θ-phase CuAl2", "formula": "CuAl2", "defect": "Ni on a site of Cu", "symbol": "Ni_Cu", "method": "Plane-wave PAW DFT, in a supercell of 96 sites with 6×6×6 k-points, Methfessel–Paxton smearing of 0.2 eV and the defect's own symmetry, at 0 K and without vibrations, dispersion or spin–orbit coupling. It started on that site and was rattled and relaxed, and no other site was searched. PBEsol relaxed the atoms to 0.005 eV/Å without strain, and to 0.01 at each strain of the series. r²SCAN and RPBE each moved the atoms again, without strain. Each method has its own lattice and elastic constants, and its cutoff's middle is 390 eV in PBEsol, 570 eV in r²SCAN and 390 eV in RPBE. Each relaxed cell was searched for lower electronic states of that symmetry. A strained one starts from the unstrained structure and magnetic order, so another form may come lower under strain. Dipoles come from the stress less the perfect supercell's, averaged over the defect's own symmetry.", "known_error": "On about 4×4×4 k-points the main method (PBEsol, or RPBE in Fe, Co and Ni) missed 63 measured volumes of solutes and vacancies in elemental metals by just over 25% of their mean size on average, with every clear sign right, which narrowly fails a mark that was set beforehand. It was worst in iron and for both vacancies that were checked, whose contractions came out about twice the measured ones. No compound was checked. The series' departures from straight lines depend on the k-mesh, and are unsure.", "definitions": "Strain and stress are positive in tension. The conventional cell's a lies along x and its b in the plane of x and y, and tensors are listed as xx, yy, zz, yz, xz and xy. The elastic dipole is minus the formation energy's slope in the strain, with the atoms' chemical potentials fixed. The relaxation volume is that energy's slope in the pressure, where 1 Å³ is 6.24 meV/GPa. It's the crystal's change of volume at a fixed number of sites. An atom's listed neighbours are only its nearest, and may leave out bonds that are over about a tenth longer. Under biaxial strain the crystal is a film on the named plane with a free face, and under uniaxial stress a bar along the named direction with free sides, both by linear elasticity.", "notes": ["In this host the slopes under biaxial strain or uniaxial stress may depend on the k-mesh. In three of eight repeats on a finer k-mesh in non-cubic metals, a single defect's slope under biaxial strain or uniaxial stress moved by 12 to 17%, while its volume held."], "host_crystal": {"space_group": "I4/mcm", "a_b_c_Å": {"PBEsol": [5.999, 5.999, 4.818], "r²SCAN": [6.0, 6.0, 4.801], "RPBE": [6.107, 6.107, 4.913]}, "volume_per_atom_Å3": {"PBEsol": 14.45, "r²SCAN": 14.4, "RPBE": 15.27}, "bulk_modulus_GPa": {"PBEsol": 109, "r²SCAN": 114, "RPBE": 94}, "elastic_constants_in_PBEsol_GPa": {"C11": 186, "C12": 78, "C13": 65, "C33": 194, "C44": 33, "C66": 54}}, "structure_in_PBEsol": {"point_group_within_0.04_Å": "422", "in_words": "One Ni has 2 Cu at 2.43 Å and 8 Al at 2.50 Å, and lies on a site of Cu, which in the perfect crystal has 10 neighbours at a mean 2.53 Å.", "nearest_atoms_Å": ["Ni 0.00 0.00 0.00", "Cu 0.00 0.00 2.43", "Cu 0.00 0.00 -2.43", "Al 2.00 -0.93 1.18", "Al 2.00 0.93 -1.18", "Al 0.93 2.00 1.18", "Al -2.00 0.93 1.18", "Al -0.93 -2.00 1.18", "Al 0.93 -2.00 -1.18", "Al -0.93 2.00 -1.18", "Al -2.00 -0.93 -1.18"]}, "Bader_charges_and_volumes_in_PBEsol": "Ni -2.44 e and 21.1 Å³; the perfect host's Al +0.90 e and 11.9 Å³; the perfect host's Cu -1.81 e and 19.5 Å³", "elastic_dipole_eV": {"PBEsol": [-1.8, -1.8, -2.2, 0.0, 0.0, 0.0], "r²SCAN": [-1.8, -1.8, -2.4, 0.0, 0.0, 0.0], "RPBE": [-1.7, -1.7, -2.0, 0.0, 0.0, 0.0]}, "relaxation_volume_Å3": {"PBEsol": -2.8, "r²SCAN": -2.8, "RPBE": -3.1}, "slopes_of_the_formation_energy": {"meV_per_%_of_biaxial_strain": {"(0 0 1)": {"PBEsol": 21, "r²SCAN": 19, "RPBE": 21}}, "meV_per_%_of_strain_under_uniaxial_stress": {"[1 0 0]": {"PBEsol": 7, "r²SCAN": 6, "RPBE": 7}}}, "agreement_of_the_methods": "Each of the defect's volumes and slopes has 3 methods. Of the 2 that aren't close to zero, they agree on every sign, and their range is a median 9% of the largest size.", "series_in_PBEsol": {"hydrostatic_pressure": {"volume_change_%": [-1.5, 0.0, 1.5], "pressure_GPa": [1.69, 0.0, -1.58], "defect": {"change_in_formation_energy_meV": [-29, 0, 28], "mean_distance_from_Ni_to_its_2_nearest_Cu_Å": [2.414, 2.427, 2.44]}}, "biaxial_strain_on_(0 0 1)": {"strain_%": [-2.0, -1.0, 0.0, 1.0, 2.0], "stress_GPa": [-4.53, -2.26, 0.0, 2.13, 4.16], "volume_change_per_unit_strain": 1.33, "defect": {"change_in_formation_energy_meV": [-52, -24, 0, 20, 37], "mean_distance_from_Ni_to_its_2_nearest_Cu_Å": [2.457, 2.442, 2.427, 2.411, 2.395]}}, "uniaxial_stress_along_[1 0 0]": {"strain_%": [-1.0, 0.0, 1.0], "stress_GPa": [-1.43, 0.0, 1.45], "volume_change_per_unit_strain": 0.44, "defect": {"change_in_formation_energy_meV": [-8, 0, 6], "mean_distance_from_Ni_to_its_2_nearest_Cu_Å": [2.432, 2.427, 2.422]}}}, "run_times": ["PBEsol relaxation, in the DFT code (96 atoms): 48 s on 32 vCPUs (Intel Xeon).", "PBEsol relaxation and search for lower states of the perfect supercell, in the DFT code (96 atoms): 37 s on 32 vCPUs (AMD EPYC).", "PBEsol relaxation and search for lower states, in the DFT code (96 atoms): 100 s on 32 vCPUs (AMD EPYC).", "PBEsol relaxations and searches for lower states under strain of the perfect supercell, in the DFT code, 3 runs (96 atoms): 70 to 139 s each on 32 vCPUs (AMD EPYC).", "PBEsol relaxations and searches for lower states under strain, in the DFT code, 3 runs (96 atoms): 282 to 730 s each on 32 vCPUs (Intel Xeon).", "r²SCAN relaxation and search for lower states of the perfect supercell, in the DFT code (96 atoms): 87 s on 32 vCPUs (AMD EPYC).", "r²SCAN relaxation and search for lower states, in the DFT code (96 atoms): 439 s on 32 vCPUs (Intel Xeon).", "RPBE relaxation and search for lower states of the perfect supercell, in the DFT code (96 atoms): 33 s on 32 vCPUs (AMD EPYC).", "RPBE relaxation and search for lower states, in the DFT code (96 atoms): 148 s on 32 vCPUs (Intel Xeon)."]}